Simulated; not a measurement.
{"material": "amorphous SiO₂/largely crystalline HfO₂ with an oxide layer of 75% Rb and 25% U", "family": "dipole layers between amorphous silica and largely crystalline hafnia", "design": {"dopant": "Rb", "codopant": "U", "share": 25}, "added_cations_1e14_per_cm2": {"Rb": 5.44, "U": 1.81}, "method": "Learned potentials made this structure. NEP89 quenched the two films, and PET-MAD relaxed them, and then, with every mass set to 25 u, melted the middle of the stack at 5000 K, held it at 3200 K for 4.5 ps, cooled it to 1400 K in 9 ps and then to 100 K, and relaxed it. r²SCAN at 500 eV (PAW, Γ point, dipole correction) then relaxed it for up to 12 steps, towards 0.12 eV/Å. Atoms tagged 0 stayed where the potentials put them, and those tagged 2 moved as one body. The undoped stacks' and crystalline oxides' values were calculated beforehand in the DFT code, with the same PAW files. A threshold shift is the vacuum step of a blank, which is the same stack with a layer of HfO₂, less this stack's.", "check_against_measurements": "This method missed its check: for six elements, differences between mean shifts were 0.32 V off, where 0.25 was allowed and predicting no change gives 0.44. That supports a large change's direction, and not its size. The other quantities are unchecked. No measured shift was compared for Rb. No measured shift was compared for U.", "limits": "There is no silicon channel, gate metal or fixed charge, and the layer was put at the interface by hand. The potentials have no explicit long-range electrostatics. PET-MAD's energies favour large dipoles more than r²SCAN's do, so it probably exaggerates differences between layers. The slab's free faces can set its gap. The melt's height is fixed by an assumed volume for each oxide, which the added thickness mostly repeats.", "note": "This is one small glass. Its step scatters from glass to glass by 0.6 to 1.2 V, depending on the layer, so only the mean of many is a prediction. A state's shares are as the DFT code divides it among the atoms, and another division would give other shares.", "zero_of_the_shifts": "The blank only adds HfO₂ to HfO₂, which should shift nothing, yet its vacuum step lies 0.26 ± 0.05 V from that of the stack with no layer, for an unknown cause. So the zero of these shifts is unsure by about that much, and those from the blank were mostly more negative than the measured ones.", "threshold_shift_of_all_cells_V": {"mean": -1.321, "standard_error": 0.109, "cells": 113, "mean_from_the_stack_with_no_layer": -1.048}, "r2SCAN": {"vacuum_step_hafnia_less_silica_eV": -0.079, "slab_gap_eV": 1.969, "highest_filled_state_shares": {"O": 0.95, "Si": 0.0, "Hf": 0.04, "Rb": 0.0, "U": 0.0}, "lowest_empty_state_shares": {"O": 0.13, "Si": 0.0, "Hf": 0.01, "Rb": 0.0, "U": 0.86}, "threshold_shift_V": -1.547, "largest_force_left_eV_per_angstrom": 0.416, "dopants": {"Rb": {"effective_coordination_number": 6.34, "oxygen_bond_angstrom": 2.979, "share_of_its_oxygens_on_Si": 0.57, "share_of_its_oxygens_on_Hf": 0.36}, "U": {"effective_coordination_number": 3.9, "oxygen_bond_angstrom": 1.977, "share_of_its_oxygens_on_Si": 0.2, "share_of_its_oxygens_on_Hf": 0.5}}, "Si_O_Si_bridges": 45, "oxygens_on_one_Si": 6, "O_O_bonds": 0}, "structure_from_the_learned_potentials": {"cell_angstrom": [10.5, 10.5, 30.0], "elements": "O Si O O O O O O O O O O O Si Si Si O O Si Si O O O O Si Si O Si Si O Si O Si O O O O Si O Si Si O O O Si O O O O O Si O O O O O O O Si O Si O Si O O Si Si Si Si O O O O Hf O O O Hf O O O Hf O O Hf O O Hf Hf O O Hf O O O O Hf O O O O Hf Hf O Hf O Hf Hf O Hf O O O Hf O O Hf O O Hf O O O Hf Hf O Hf O O O O Hf Hf O O Hf O O O O O Hf O O Rb O Rb O Rb O O O Rb Rb O O Rb U O U O", "tags": "10011000111011110011001000001110011011000111110101101001111000011100110012112122211122112221111112212122222121121222112122112111221221122111222111111111111111111", "positions_angstrom": [[5.56, 8.314, 12.403], [8.002, 7.991, 6.206], [7.133, 3.147, 7.577], [7.905, 6.545, 9.629], [0.628, 4.286, 9.814], [8.863, 3.274, 5.67], [6.727, 7.056, 5.82], [1.797, 2.548, 8.656], [9.363, 7.735, 12.772], [1.388, 6.484, 10.739], [0.928, 8.883, 11.673], [3.029, 1.208, 6.742], [9.462, 10.451, 12.22], [5.276, 9.975, 12.275], [8.408, 3.528, 13.538], [2.073, 7.846, 11.263], [7.755, 9.486, 5.545], [6.931, 1.698, 5.321], [4.67, 4.596, 11.394], [10.396, 1.343, 12.308], [6.109, 5.636, 7.953], [7.339, 0.576, 7.681], [0.082, 1.801, 10.668], [2.779, 5.827, 8.558], [5.842, 5.8, 6.365], [6.678, 1.872, 8.448], [9.803, 2.257, 8.125], [6.895, 0.259, 6.122], [4.469, 8.917, 9.631], [9.79, 6.533, 15.195], [8.811, 6.634, 13.897], [10.271, 7.116, 8.338], [10.006, 3.238, 6.807], [2.394, 7.075, 19.017], [4.979, 3.0, 11.634], [5.298, 10.439, 6.124], [5.767, 5.167, 10.379], [6.444, 2.186, 11.565], [10.113, 4.796, 7.253], [2.876, 5.554, 6.958], [8.895, 7.682, 8.996], [6.952, 2.025, 10.022], [7.324, 3.249, 12.349], [5.043, 10.029, 10.635], [9.794, 8.925, 11.748], [8.843, 5.116, 13.275], [8.03, 8.326, 7.791], [3.13, 4.537, 10.817], [1.516, 6.285, 6.373], [4.114, 10.408, 13.219], [4.509, 7.221, 13.05], [4.183, 9.732, 8.29], [6.4, 0.737, 12.315], [0.881, 2.665, 6.158], [4.234, 6.1, 6.235], [9.24, 8.675, 10.228], [2.966, 7.491, 12.549], [3.001, 8.455, 10.111], [1.971, 5.24, 9.892], [3.01, 3.944, 6.765], [10.464, 6.344, 6.914], [6.355, 4.455, 5.55], [4.367, 0.51, 7.328], [7.937, 3.114, 14.98], [1.244, 1.116, 13.059], [6.324, 6.297, 9.387], [2.219, 2.569, 7.076], [7.271, 3.165, 5.965], [0.337, 2.71, 9.382], [5.456, 7.662, 9.465], [9.401, 7.14, 5.908], [5.075, 1.674, 8.23], [5.849, 9.335, 18.909], [9.242, 10.115, 24.252], [4.002, 7.257, 21.036], [2.307, 9.64, 19.03], [5.741, 8.652, 22.858], [9.212, 5.741, 20.536], [2.241, 0.874, 22.672], [2.242, 3.4, 22.86], [7.492, 0.909, 24.627], [9.624, 6.667, 17.206], [2.16, 1.947, 19.007], [0.418, 8.056, 17.368], [7.49, 7.533, 23.148], [3.99, 6.159, 24.619], [5.797, 6.083, 16.344], [3.867, 3.049, 19.278], [2.242, 10.117, 24.253], [3.993, 8.967, 24.679], [9.24, 0.869, 22.669], [5.834, 0.693, 20.523], [9.526, 2.052, 18.857], [0.445, 4.698, 20.795], [7.549, 10.049, 20.721], [7.482, 4.803, 20.267], [7.688, 8.608, 19.34], [3.992, 0.909, 24.623], [2.242, 8.65, 22.861], [2.413, 5.608, 16.107], [5.742, 6.126, 22.666], [2.26, 5.826, 20.58], [3.991, 2.284, 23.152], [9.241, 3.395, 22.863], [5.742, 4.868, 24.248], [7.488, 3.719, 24.678], [3.99, 7.535, 23.15], [0.518, 3.304, 19.295], [7.49, 8.967, 24.675], [4.011, 8.513, 19.335], [3.923, 2.005, 21.06], [0.493, 3.716, 24.678], [7.492, 1.976, 21.045], [5.742, 10.118, 24.252], [9.243, 8.646, 22.86], [0.489, 6.157, 24.628], [9.227, 0.832, 20.472], [4.134, 4.63, 20.6], [9.245, 6.119, 22.667], [2.26, 0.581, 20.568], [2.236, 6.123, 22.669], [3.992, 3.718, 24.678], [0.494, 2.096, 21.013], [0.571, 8.586, 19.354], [0.491, 7.53, 23.153], [2.247, 4.498, 18.923], [5.796, 5.789, 20.642], [4.729, 5.623, 12.66], [0.492, 8.966, 24.679], [7.491, 6.16, 24.619], [4.085, 10.025, 20.732], [2.241, 4.867, 24.251], [7.49, 2.282, 23.153], [0.67, 7.272, 20.99], [4.061, 8.009, 17.18], [0.492, 2.281, 23.152], [5.741, 3.401, 22.857], [7.362, 7.299, 20.944], [5.424, 1.819, 18.937], [0.481, 10.084, 20.778], [5.744, 0.875, 22.671], [9.242, 4.866, 24.252], [0.489, 0.907, 24.623], [4.473, 4.037, 17.561], [2.895, 1.237, 11.002], [4.436, 7.452, 14.611], [7.357, 3.542, 17.716], [9.852, 4.938, 18.394], [9.122, 0.548, 16.353], [6.402, 9.687, 15.633], [9.671, 2.621, 13.007], [9.306, 9.792, 18.941], [2.111, 9.371, 14.745], [1.306, 4.589, 13.632], [7.871, 7.746, 17.3], [9.317, 7.261, 19.28], [5.298, 1.875, 14.98], [6.1, 7.899, 15.949], [7.38, 7.166, 14.381], [3.709, 5.918, 17.392], [5.178, 6.528, 18.874]]}, "structure_after_r2SCAN": {"cell_angstrom": [10.5, 10.5, 30.0], "elements": "O Si O O O O O O O O O O O Si Si Si O O Si Si O O O O Si Si O Si Si O Si O Si O O O O Si O Si Si O O O Si O O O O O Si O O O O O O O Si O Si O Si O O Si Si Si Si O O O O Hf O O O Hf O O O Hf O O Hf O O Hf Hf O O Hf O O O O Hf O O O O Hf Hf O Hf O Hf Hf O Hf O O O Hf O O Hf O O Hf O O O Hf Hf O Hf O O O O Hf Hf O O Hf O O O O O Hf O O Rb O Rb O Rb O O O Rb Rb O O Rb U O U O", "tags": "10011000111011110011001000001110011011000111110101101001111000011100110012112122211122112221111112212122222121121222112122112111221221122111222111111111111111111", "positions_angstrom": [[5.516, 8.397, 12.557], [8.002, 7.991, 6.206], [7.133, 3.147, 7.577], [7.96, 6.513, 9.632], [0.647, 4.332, 9.791], [8.863, 3.274, 5.67], [6.727, 7.056, 5.82], [1.797, 2.548, 8.656], [9.57, 7.762, 12.549], [1.504, 6.474, 10.838], [1.056, 9.004, 11.445], [3.029, 1.208, 6.742], [9.574, 10.502, 12.174], [5.334, 10.063, 12.314], [8.49, 3.644, 13.437], [2.178, 7.869, 11.311], [7.755, 9.486, 5.545], [6.931, 1.698, 5.321], [4.687, 4.624, 11.385], [10.472, 1.408, 12.297], [6.109, 5.636, 7.953], [7.339, 0.576, 7.681], [0.099, 1.871, 10.669], [2.779, 5.827, 8.558], [5.842, 5.8, 6.365], [6.678, 1.872, 8.448], [9.803, 2.257, 8.125], [6.895, 0.259, 6.122], [4.581, 8.933, 9.631], [10.046, 6.762, 14.952], [8.99, 6.761, 13.723], [10.271, 7.116, 8.338], [10.006, 3.238, 6.807], [2.672, 7.838, 18.74], [5.066, 3.057, 11.688], [5.298, 10.439, 6.124], [5.774, 5.224, 10.381], [6.52, 2.236, 11.566], [10.113, 4.796, 7.253], [2.876, 5.554, 6.958], [8.895, 7.682, 8.996], [6.959, 2.041, 10.005], [7.487, 3.327, 12.19], [5.125, 10.039, 10.658], [9.923, 9.017, 11.609], [8.987, 5.205, 13.181], [8.03, 8.326, 7.791], [3.172, 4.473, 10.765], [1.516, 6.285, 6.373], [4.169, 10.599, 13.19], [4.507, 7.243, 13.17], [4.183, 9.732, 8.29], [6.5, 0.791, 12.309], [0.881, 2.665, 6.158], [4.234, 6.1, 6.235], [9.258, 8.768, 10.134], [2.954, 7.618, 12.709], [3.213, 8.295, 10.171], [2.008, 5.252, 9.909], [3.01, 3.944, 6.765], [10.464, 6.344, 6.914], [6.355, 4.455, 5.55], [4.367, 0.51, 7.328], [7.923, 3.296, 14.858], [1.347, 1.201, 13.003], [6.374, 6.311, 9.375], [2.219, 2.569, 7.076], [7.271, 3.165, 5.965], [0.342, 2.755, 9.372], [5.63, 7.741, 9.409], [9.401, 7.14, 5.908], [5.075, 1.674, 8.23], [6.333, 9.411, 18.092], [9.682, 10.872, 23.949], [4.44, 8.039, 20.716], [2.762, 10.375, 18.702], [6.182, 9.408, 22.556], [9.605, 6.469, 20.245], [2.682, 1.631, 22.369], [2.683, 4.156, 22.557], [7.933, 1.665, 24.325], [10.293, 7.255, 16.899], [2.622, 2.691, 18.725], [0.861, 8.844, 17.013], [7.931, 8.29, 22.846], [4.431, 6.916, 24.317], [6.427, 6.659, 16.476], [4.253, 3.879, 18.974], [2.683, 10.873, 23.95], [4.434, 9.724, 24.377], [9.68, 1.626, 22.366], [6.277, 1.69, 20.25], [9.984, 2.728, 18.556], [0.845, 5.447, 20.55], [7.786, 10.871, 20.019], [7.832, 5.59, 19.955], [8.17, 9.248, 18.892], [4.433, 1.666, 24.32], [2.683, 9.406, 22.558], [2.011, 6.381, 16.181], [6.183, 6.882, 22.364], [2.646, 6.587, 20.316], [4.432, 3.041, 22.85], [9.682, 4.151, 22.561], [6.182, 5.625, 23.946], [7.929, 4.476, 24.376], [4.431, 8.292, 22.847], [0.931, 4.019, 19.054], [7.931, 9.724, 24.372], [4.432, 9.152, 18.915], [4.36, 2.733, 20.737], [0.934, 4.473, 24.376], [7.985, 2.756, 20.755], [6.183, 10.874, 23.949], [9.684, 9.403, 22.558], [0.93, 6.914, 24.326], [9.673, 1.524, 20.122], [4.535, 5.324, 20.449], [9.686, 6.875, 22.365], [2.769, 1.292, 20.231], [2.677, 6.88, 22.367], [4.433, 4.475, 24.375], [0.917, 2.829, 20.724], [1.027, 9.318, 19.036], [0.932, 8.286, 22.851], [2.645, 5.257, 18.716], [6.131, 6.561, 20.326], [4.656, 5.682, 12.615], [0.933, 9.722, 24.377], [7.932, 6.917, 24.317], [4.718, 10.786, 20.138], [2.682, 5.624, 23.949], [7.931, 3.038, 22.851], [1.072, 8.035, 20.722], [4.227, 8.631, 16.82], [0.933, 3.038, 22.85], [6.182, 4.158, 22.555], [7.791, 8.075, 20.577], [5.86, 2.734, 18.589], [0.96, 10.839, 20.443], [6.185, 1.632, 22.368], [9.682, 5.623, 23.949], [0.93, 1.663, 24.321], [4.464, 4.712, 17.013], [2.976, 1.292, 10.954], [4.587, 7.205, 14.743], [7.801, 4.296, 17.389], [10.277, 5.579, 18.174], [9.42, 0.955, 15.902], [6.754, 10.022, 15.176], [9.751, 2.653, 13.062], [9.784, 10.478, 18.628], [2.234, 9.665, 14.742], [1.419, 4.841, 13.727], [8.528, 8.391, 16.851], [9.81, 7.933, 18.927], [5.408, 2.03, 15.195], [6.581, 8.334, 15.828], [7.576, 7.344, 14.158], [3.787, 6.61, 16.941], [5.174, 6.998, 18.562]]}, "run_times": ["melt and quench of 2 cells with the learned potential PET-MAD, 64 runs (161 atoms): 2,244 to 7,553 s each on 4 vCPUs (AMD EPYC, Intel Xeon).", "r²SCAN relaxation, 122 runs (161 atoms): 326 to 2,683 s each on 16 vCPUs (AMD EPYC, Intel Xeon).", "HSE06 single point, 2 runs (161 atoms): 611 to 837 s each on 16 vCPUs (AMD EPYC)."]}